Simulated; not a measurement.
{"material": "amorphous In₆₅Zn₃₅ oxide", "family": "amorphous oxide semiconductors", "design": {"base": "Zn", "second": "In", "second_percent": 65, "third": null, "third_percent": 0, "fourth": null, "fourth_percent": 0}, "nominal_atomic_percent": {"In": 27.96, "O": 56.99, "Zn": 15.05}, "method": "One cell of this glass, which learned potentials quenched from the melt and DFT then relaxed. One cell's values scatter about the glass's. Springs kept the hot anions from pairing. So fast a quench leaves more disorder than a real glass has, and the composition may really crystallise or unmix. VASP then calculated the cells in r²SCAN+rVV10 at one k-point, without spin. A cell counts as relaxed if no force is over 0.15 eV/Å. A learned potential proposes how the ions follow a strain or a field, and directions in which it slides are pinned. That can leave one cell's modulus a fifth too high. The moduli are Voigt's averages, an upper bound. Neighbours are counted within 1.32 times the cation's usual distance to its three nearest anions, and their means are over the cations. The mean bond length averages each kind of bond's median. The formation energy is from the elements' crystals and molecules, whose runs had their own cutoff and k-meshes, with no correction. The electrons' responses are plain r²SCAN's. ε∞ is from our DFT code, by perturbation theory on a 3×3×3 mesh, with the cells as VASP had relaxed them. The ions' part of κ is VASP's, with Born charges from a finite field at one k-point. The spectrum is VASP's, of independent electrons on a 3×3×3 mesh, with the empty bands raised by HSE06's shift. Tauc's line is fitted where α is 30,000 to 200,000 per cm, and no gap is given where it ends well below the cells' lowest transitions. The index is at 633 nm, from our DFT code's ε∞, with that spectrum's dispersion.", "check_against_measurements": {"summary": "Against measurements on dense films and bulk glasses of oxides and oxynitrides, this method's mean error, and its root-mean-square error in a change, were: density 1% low and 5% (45 cases); Young's modulus 18% low and 21% (29 cases); index 1% high and 3% (34 cases); dielectric constant κ 3% low and 37% (76 cases); Tauc gap 13% low and 23% (31 cases, and 1 with no value). Over amorphous materials of all sorts, they were 1% high and 2% for 50 bond lengths, and 1% high and 13% for 53 coordination numbers. No formation energy or thermal conductivity was compared. Those cases had ε∞ from VASP's finite field at one k-point, so the index and κ with our DFT code's ε∞ haven't been compared with measurements.", "properties": {"density": {"bar": "met", "least_change_taken_as_resolved": "12%"}, "Young's modulus": {"bar": "missed, with an error in a change of 21% (23% among films), against a bar of 11% and 64% for predicting no change", "least_change_taken_as_resolved": "26%"}, "refractive index": {"bar": "missed, with an error in a change of 4.1% among films, against a bar of 3.5% and 19% for predicting no change", "least_change_taken_as_resolved": "7%"}, "dielectric constant κ": {"bar": "missed, with an error in a change of 37% (45% among films), against a bar of 15% and 90% for predicting no change", "least_change_taken_as_resolved": "57%"}, "mean bond length": {"bar": "missed, with an error in a change of 2.7% among films, against a bar of 2% and 22% for predicting no change", "least_change_taken_as_resolved": "4%"}, "mean coordination number": {"bar": "missed, with an error in a change of 13% (15% among films), against a bar of 10% and 69% for predicting no change", "least_change_taken_as_resolved": "17%"}}}, "atoms_in_the_cell": {"In": 28, "O": 57, "Zn": 15}, "density_g_per_cm3": 6.574, "youngs_modulus_gpa": 110.807, "mean_coordination": 5.233, "mean_bond_length_angstrom": 2.117, "formation_energy_ev_per_atom": -1.691, "static_dielectric_constant": 14.488, "refractive_index": 2.237, "bulk_modulus_gpa": 121.402, "shear_modulus_gpa": 41.104, "electronic_dielectric_constant": 4.596, "hse06_gap_between_levels_at_gamma_ev": 2.068, "failures": [], "structure_from_the_learned_potential": {"cubic_cell_side_angstrom": 10.907, "positions_angstrom": {"In": [[2.612, 5.409, 9.488], [7.715, 3.27, 6.477], [10.427, 7.744, 8.317], [4.559, 2.615, 3.927], [5.358, 8.426, 5.372], [9.348, 3.262, 3.653], [7.484, 0.211, 5.1], [4.737, 1.197, 6.911], [7.939, 8.815, 0.053], [3.831, 4.448, 6.503], [4.225, 8.007, 0.497], [10.502, 9.103, 5.315], [10.786, 5.373, 0.504], [2.619, 1.734, 9.377], [5.153, 10.449, 9.698], [0.324, 6.112, 3.408], [5.806, 5.21, 0.987], [8.603, 6.978, 2.597], [2.312, 0.187, 1.372], [10.533, 1.367, 6.438], [1.886, 0.549, 4.248], [9.646, 10.785, 2.309], [3.51, 5.766, 3.296], [8.324, 6.804, 5.936], [10.43, 3.112, 9.114], [0.533, 8.506, 0.163], [5.427, 3.552, 9.104], [2.124, 9.602, 7.551]], "O": [[9.917, 9.971, 0.3], [9.63, 5.992, 7.448], [4.454, 8.489, 9.411], [4.565, 6.192, 5.274], [0.871, 8.029, 6.69], [0.032, 4.523, 4.674], [0.976, 10.608, 6.0], [2.516, 2.124, 2.564], [3.679, 2.856, 7.925], [3.38, 10.363, 3.087], [1.949, 5.352, 7.184], [1.596, 4.88, 2.12], [9.276, 4.391, 10.363], [5.26, 4.574, 2.899], [10.622, 7.192, 1.598], [8.244, 9.047, 2.109], [2.379, 8.925, 0.942], [9.453, 4.996, 2.358], [0.233, 1.933, 4.488], [3.956, 0.66, 0.069], [3.653, 8.357, 6.652], [5.621, 1.643, 2.473], [7.232, 9.996, 9.376], [9.32, 10.524, 4.39], [7.006, 7.209, 4.125], [7.186, 4.282, 8.234], [4.384, 7.593, 2.624], [9.203, 1.935, 1.986], [6.492, 3.437, 0.144], [3.473, 0.081, 8.278], [3.566, 1.262, 5.218], [5.922, 1.463, 8.779], [1.148, 4.022, 10.209], [4.44, 5.438, 8.393], [0.91, 6.72, 9.923], [6.069, 10.411, 6.551], [9.147, 1.624, 9.916], [9.812, 7.347, 4.383], [7.869, 2.213, 4.653], [0.759, 10.315, 2.781], [7.0, 6.874, 1.135], [5.731, 9.508, 0.88], [1.228, 1.332, 0.044], [7.938, 4.885, 5.138], [3.969, 5.965, 0.267], [0.682, 1.489, 8.333], [5.524, 3.105, 5.912], [3.713, 3.307, 10.619], [8.872, 7.38, 9.746], [8.509, 0.957, 6.951], [6.543, 7.582, 6.98], [6.111, 9.839, 3.983], [9.912, 3.321, 7.092], [2.011, 7.159, 4.075], [9.063, 8.708, 6.843], [0.64, 9.473, 9.102], [3.077, 4.067, 4.547]], "Zn": [[8.383, 2.787, 0.46], [5.198, 10.712, 2.467], [4.959, 2.215, 0.807], [6.212, 5.39, 4.453], [4.912, 7.285, 8.014], [6.311, 8.398, 2.59], [7.378, 9.275, 7.6], [10.72, 0.324, 9.899], [2.606, 8.627, 2.966], [0.117, 4.879, 6.58], [2.108, 3.251, 0.975], [2.386, 6.96, 6.054], [7.802, 0.944, 8.755], [1.434, 3.369, 3.822], [8.375, 5.59, 9.03]]}}, "structure_relaxed_by_dft": {"cubic_cell_side_angstrom": 10.886, "positions_angstrom": {"In": [[2.611, 5.383, 9.477], [7.704, 3.262, 6.467], [10.414, 7.724, 8.301], [4.561, 2.619, 3.905], [5.347, 8.386, 5.356], [9.322, 3.278, 3.661], [7.457, 0.206, 5.086], [4.734, 1.193, 6.898], [7.914, 8.809, 0.064], [3.822, 4.442, 6.489], [4.203, 7.99, 0.498], [10.501, 9.088, 5.289], [10.758, 5.373, 0.493], [2.598, 1.736, 9.356], [5.127, 10.425, 9.664], [0.329, 6.108, 3.395], [5.795, 5.196, 0.978], [8.582, 6.968, 2.593], [2.306, 0.193, 1.375], [10.509, 1.352, 6.422], [1.899, 0.552, 4.255], [9.634, 10.767, 2.32], [3.499, 5.749, 3.28], [8.319, 6.784, 5.922], [10.395, 3.113, 9.089], [0.527, 8.5, 0.162], [5.417, 3.546, 9.084], [2.128, 9.574, 7.544]], "O": [[9.892, 9.964, 0.313], [9.611, 5.973, 7.438], [4.395, 8.475, 9.387], [4.558, 6.169, 5.257], [0.871, 8.009, 6.681], [0.029, 4.52, 4.655], [0.992, 10.59, 5.999], [2.535, 2.117, 2.56], [3.661, 2.848, 7.896], [3.381, 10.345, 3.088], [1.945, 5.328, 7.184], [1.616, 4.878, 2.119], [9.25, 4.391, 10.34], [5.252, 4.557, 2.888], [10.611, 7.186, 1.598], [8.23, 9.034, 2.122], [2.371, 8.924, 0.943], [9.423, 4.984, 2.338], [0.241, 1.924, 4.478], [3.937, 0.664, 0.061], [3.649, 8.346, 6.626], [5.627, 1.641, 2.46], [7.205, 9.969, 9.357], [9.304, 10.514, 4.398], [6.989, 7.179, 4.122], [7.157, 4.292, 8.207], [4.361, 7.576, 2.617], [9.214, 1.943, 1.996], [6.482, 3.428, 0.141], [3.462, 0.086, 8.261], [3.59, 1.261, 5.197], [5.903, 1.463, 8.77], [1.134, 4.013, 10.189], [4.432, 5.424, 8.38], [0.92, 6.712, 9.896], [6.049, 10.383, 6.549], [9.125, 1.628, 9.899], [9.798, 7.331, 4.376], [7.833, 2.208, 4.632], [0.764, 10.258, 2.811], [6.981, 6.864, 1.116], [5.718, 9.494, 0.86], [1.215, 1.337, 0.058], [7.963, 4.859, 5.11], [3.956, 5.948, 0.27], [0.68, 1.491, 8.314], [5.52, 3.122, 5.899], [3.701, 3.318, 10.58], [8.862, 7.374, 9.74], [8.483, 0.962, 6.937], [6.541, 7.551, 6.966], [6.091, 9.812, 3.982], [9.889, 3.309, 7.065], [2.008, 7.141, 4.075], [9.059, 8.693, 6.819], [0.635, 9.464, 9.083], [3.07, 4.055, 4.539]], "Zn": [[8.374, 2.789, 0.474], [5.196, 10.685, 2.454], [4.949, 2.209, 0.793], [6.216, 5.35, 4.448], [4.914, 7.268, 8.01], [6.283, 8.364, 2.584], [7.376, 9.254, 7.581], [10.689, 0.323, 9.875], [2.572, 8.623, 2.977], [0.122, 4.868, 6.564], [2.093, 3.24, 0.974], [2.381, 6.939, 6.049], [7.785, 0.93, 8.747], [1.433, 3.358, 3.818], [8.344, 5.594, 9.013]]}}, "run_times": ["r²SCAN response to a field in our DFT code, 4 runs (100 atoms): 31 to 34 s each on one H100."]}